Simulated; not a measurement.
{"formula": "RuPt2Al3", "space_group": "P4/mmm", "property": "plasma frequency and Fermi velocity", "method": {"name": "r²SCAN", "program": "The DFT code and BoltzTraP2 26.3.1", "known_error": "In our tests on 28 metals, its plasma frequencies missed the measured ones by 13% in the median and were mostly too high, most of all in the magnets Fe and FeSn, at 1.7 and 2.6 times the measured."}, "notes": ["BoltzTraP2 interpolated the bands from 576 irreducible k-points. The sums over the Fermi surface are at 300 K, without spin–orbit coupling. The plasma frequency is Drude's, unscreened. All electrons are taken to have one mean free path λ, which isn't calculated. Correlations that make electrons heavier are left out."], "values": {"plasma_frequency_eV": 5.84, "rms_fermi_velocity_1e5_m_per_s": 9.12, "resistivity_times_mean_free_path_1e-16_ohm_m2": 13.5, "lowest_plasma_frequency_eV": 3.94, "highest_plasma_frequency_eV": 6.58, "resistivity_times_mean_free_path_along_best_axis_1e-16_ohm_m2": 10.5, "resistivity_times_mean_free_path_along_worst_axis_1e-16_ohm_m2": 31.8}, "structure": {"cell": {"a": 3.096, "c": 8.714}, "sites": [["Ru", "1a", 0, 0, 0], ["Pt", "2g", 0, 0, 0.3352], ["Al", "1d", 0.5, 0.5, 0.5], ["Al", "2h", 0.5, 0.5, 0.1565]], "relaxed_in": "r²SCAN", "starting_structure": "a calculated one from the Alexandria database"}, "ground_state": {"method": "r²SCAN", "program": "dft", "energy_above_hull_meV_per_atom": 59, "magnetic_order": "none"}, "notes_on_the_results": {"notes": ["The plasma frequency is 6.58 eV in the ab plane and 3.94 along c, with a root mean square of 5.84. On their own k-mesh, these sums have 0.22 states per eV and atom at the Fermi level.", "The resistivity times λ is 10.5 × 10⁻¹⁶ Ω m² in the ab plane and 31.8 along c, with a harmonic mean of 13.5."]}, "run_times": {"this_property": ["r²SCAN single point with band energies, 4 runs (6 atoms, 486 k-points): from 9 s (bands at 98 k-points) to 18 s (bands at 320 k-points) on 4 vCPUs (AMD EPYC), summing to 48 s.", "r²SCAN single point with band energies (6 atoms, 486 k-points, bands at 576 k-points): 7 s on 16 vCPUs (AMD EPYC).", "BoltzTraP2, band interpolation and Boltzmann transport, 3 runs (6 atoms): from 7 s (5 bands, 234 irreducible k-points) to 15 s (4 bands, 576 irreducible k-points) on 4 vCPUs (AMD EPYC), summing to 32 s.", "Together these used 7.2 vCPU-minutes."]}}